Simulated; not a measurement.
{"formula": "CdZnSeS", "space_group": "R3m", "property": "electronic permittivity and Born charges", "method": {"name": "HSE06 perturbation theory, with the ions held, on the structure from r²SCAN", "program": "dft", "known_error": "In our tests of HSE06 on 19 crystals without moments, the electronic permittivity was typically 2% from the measured one, and at worst 35% too low."}, "notes": ["The indices and the reflectance, at normal incidence, hold well below the gap and above the vibrations, and the polarisability is by Clausius and Mossotti's relation. A single permittivity is a mean over directions, and the single index and the reflectance follow from the mean electronic permittivity. The principal indices are listed lowest first, and the birefringence is their spread.", "Tensors have x along a and y in the plane of a and b, and a Born tensor is that of the atom at its site's listed position, with a row for each direction of the field.", "The structure's stability wasn't tested in HSE06.", "The remaining notes are on the crystal's structure and ground state.", "The gap in r²SCAN is typically 20 to 30% too narrow, by our tests."], "caution": "Some of these results are doubtful; see the notes after them.", "structure": {"cell": {"a": 4.045, "c": 20.293}, "sites": [["Cd", "3a", 0, 0, 0], ["Zn", "3a", 0, 0, 0.4908], ["Se", "3a", 0, 0, 0.6111], ["S", "3a", 0, 0, 0.1246]], "relaxed_in": "r²SCAN", "starting_structure": "a calculated one from the Alexandria database"}, "values": {"electronic_permittivity": 5.71, "refractive_index": 2.39, "principal_refractive_indices": [2.378, 2.378, 2.41], "birefringence": 0.033, "reflectance_below_the_gap": 0.168, "electronic_polarisability_Å3_per_formula_unit": 14.0, "electronic_permittivity_tensor": [[5.65, 0, 0], [0, 5.65, 0], [0, 0, 5.81]], "born_charges_e": [{"site": "Cd", "mean": 2.12, "tensor": [[2.08, 0, 0], [0, 2.08, 0], [0, 0, 2.21]]}, {"site": "Zn", "mean": 2.17, "tensor": [[2.16, 0, 0], [0, 2.16, 0], [0, 0, 2.17]]}, {"site": "Se", "mean": -2.03, "tensor": [[-1.94, 0, 0], [0, -1.94, 0], [0, 0, -2.21]]}, {"site": "S", "mean": -2.26, "tensor": [[-2.3, 0, 0], [0, -2.3, 0], [0, 0, -2.17]]}]}, "ground_state": {"method": "r²SCAN", "program": "dft", "energy_above_hull_meV_per_atom": 86, "magnetic_order": "none"}, "notes_on_the_results": {"notes": ["Where the gap without exact exchange is narrow or closed, as it is here, HSE06's electronic permittivity can be far off."]}, "run_times": {"this_property": ["HSE06 single point (4 atoms, 108 k-points): 11 s on 16 vCPUs (AMD EPYC).", "HSE06 DFPT permittivity and Born charges with their ground state (4 atoms, 108 k-points, 864-point k-mesh for the field's response in a reduced basis, 2,592-point k-mesh for the sum of the electric susceptibility, 3×3×3 k-mesh for the exact exchange in that response): 5.8 min on 32 vCPUs (AMD EPYC).", "Together these used 3.1 vCPU-hours."]}}